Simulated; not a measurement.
{"material": "PdAs₂ on c-BN(110)", "family": "contacts to nitride semiconductors", "design": {"semiconductor": "c-BN", "face": "(110)", "contact": "PdAs2"}, "name": "PdAs₂ on c-BN(110)", "semiconductor": "c-BN", "semiconductor_face": "(110)", "contact": "PdAs2", "contact_structure": "relaxed from COD 9012346", "contact_space_group": "Pa-3", "spin": "none, so any magnetic order is left out", "terminating_element": null, "segregated_element": null, "method": "Periodic cells of alternating semiconductor and contact, each with two interfaces and its own orientation of the contact, which takes the strain. The learned potential PET-MAD chose each cell's endings and arrangement. Our DFT code then relaxed all but the semiconductor's middle in r²SCAN (PAW, 480 eV). A barrier joins r²SCAN's Fermi level to the bulk's HSE06 band edges through the electrostatic potential in that middle, with spin–orbit coupling in the valence edge. It and the interface energy are means of the cell's two interfaces. The interface energy is against the bulk semiconductor and the strained contact, whose strain energy is the learned potential's, at the chemical potentials given, which are in the middle of any range that is left free, and against the pure element for any added atoms. That with no reservoir has each cell at the potentials that favour it least, of those that the two crystals allow. A relaxation has settled once its forces are under 0.12 eV/Å and the next step promises under 0.03 eV, or once they are under 0.35 eV/Å and two steps have gained under 0.03 eV.", "check_against_measurements": {"summary": "This method failed its comparison with measurements on such contacts. Against published electron barriers of 13 contacts on GaN and AlN, it was 1.16 eV off (root mean square), though studies of n-type and p-type layers differ by more than that among themselves. Within one study, the difference between two contacts was 1.00 eV off, which is worse than the 0.42 eV of predicting none. AlGaN₂, BN, most compounds and interface energies are unchecked. That comparison came before the search was made to favour stoichiometric faces, and a rerun of most of its cases was still worse than predicting none. The calculated gaps of GaN and AlN are 3.15 and 5.61 eV, against a measured 3.43 (Liu et al., MRS Proceedings) and 6.02 (Physical Review B 82, 075208, 2010). So these values are this method's, and aren't known to be a real contact's.", "properties": {}}, "notes": ["with one cell, the barrier is that of the arrangement found, and another search could give a different one", "arsenic's chemical potential is against its layers as r²SCAN relaxed them, which lie much further apart than in grey arsenic", "every interface is clean and at 0 K; the search lets the outer 3 to 4 Å of each crystal mix, which for a reactive metal can take up most or all of the contact, as that may be only 11 Å thick", "the search is short and can miss the lowest arrangement, and the barriers have no image lowering or band bending", "the k-mesh is shifted to leave out the zone's centre, so states at a band's very edge aren't sampled; a negative barrier means that the Fermi level lies in the band, and its size is rough", "VASP supplied the band edges' small steps from the k-mesh to the true extrema, and the spin–orbit shift", "in choosing the cells, any more or less N than a stoichiometric face has was priced at whichever end of the semiconductor's range of chemical potentials favours it least"], "electron_barrier_eV": 2.65, "hole_barrier_eV": 3.13, "hse06_band_gap_eV": 5.78, "interface_energy_J_per_m2": 3.9, "interface_energy_with_no_reservoir_J_per_m2": 4.05, "values_are": "means over the cells", "cells_without_a_result": 0, "barrier_standard_error_eV": 0.27, "barrier_standard_error_is": "from the 0.27 eV by which such a contact's cells usually scatter", "chemical_potentials_against_the_elements_eV": {"B": -1.32, "N": -1.32, "Pd": -0.52, "As": -0.26}, "cells": [{"contact_face": "(110)", "contact_strains_percent": [3.8, 3.8], "area_angstrom2": 55.4, "formula": "As26B84N84Pd15", "electron_barrier_eV": 2.65, "hole_barrier_eV": 3.13, "interface_energy_J_per_m2": 3.9, "rough_electron_barriers_at_the_semiconductors_upper_and_lower_faces_from_the_field_in_its_middle_eV": [2.6, 2.7], "k_mesh": [4, 4, 1], "largest_force_eV_per_angstrom": 0.141, "relaxation_settled": true, "thickest_mixed_layer_angstrom": 0.0, "contact_atoms": 41, "contact_atoms_over_3.6_angstrom_from_the_semiconductors": 29, "structure_from_the_learned_potential": {"lattice_angstrom": [[5.11, 3.613, 0.0], [-5.11, 7.227, 0.0], [3.726, -0.638, 33.462]], "species": ["As", "As", "Pd", "Pd", "As", "As", "As", "Pd", "Pd", "As", "N", "N", "N", "N", "B", "N", "N", "B", "B", "B", "B", "B", "N", "N", "B", "B", "B", "N", "B", "B", "B", "N", "N", "N", "B", "N", "N", "N", "N", "N", "N", "B", "B", "B", "B", "B", "N", "B", "N", "B", "B", "B", "N", "B", "N", "B", "N", "N", "N", "N", "N", "N", "N", "N", "B", "B", "B", "B", "B", "B", "N", "N", "N", "N", "N", "N", "B", "B", "B", "B", "B", "B", "N", "N", "N", "N", "N", "N", "B", "B", "B", "B", "B", "B", "N", "N", "N", "N", "N", "N", "B", "B", "B", "B", "B", "B", "N", "N", "N", "N", "N", "N", "B", "B", "B", "B", "B", "B", "N", "N", "N", "N", "N", "N", "B", "B", "B", "B", "B", "B", "N", "B", "N", "N", "B", "B", "B", "B", "N", "N", "B", "N", "N", "B", "B", "B", "B", "N", "B", "N", "B", "N", "N", "N", "B", "N", "B", "B", "N", "N", "N", "N", "B", "N", "B", "B", "B", "B", "B", "B", "B", "B", "N", "N", "N", "N", "N", "N", "Pd", "As", "Pd", "Pd", "As", "As", "As", "As", "Pd", "Pd", "As", "As", "As", "As", "Pd", "Pd", "As", "As", "As", "As", "Pd", "Pd", "As", "As", "As", "As", "Pd", "Pd", "As", "As", "As"], "cartesian_positions_angstrom": [[-3.952, 5.708, -12.686], [3.946, 2.888, -12.457], [-0.035, 4.187, -12.611], [-2.456, 7.809, -12.465], [-0.456, 6.392, -11.477], [-1.992, 2.903, -11.561], [0.942, 2.042, -11.201], [1.272, 8.057, -10.641], [4.024, 4.394, -10.556], [-2.416, 6.319, -10.221], [1.287, 8.026, -8.306], [3.829, 4.443, -8.311], [1.275, 4.439, -8.302], [-1.277, 4.421, -8.289], [-2.536, 7.341, -8.283], [1.273, 0.872, -8.278], [-1.246, 8.105, -8.283], [0.024, 0.179, -8.074], [-0.011, 7.397, -8.081], [2.539, 3.769, -8.072], [-2.542, 3.757, -8.058], [0.005, 3.771, -8.067], [-0.008, 6.292, -7.068], [-2.548, 6.303, -7.071], [-1.275, 9.027, -7.064], [-3.819, 5.438, -7.057], [1.278, 1.79, -7.052], [0.01, 9.916, -7.053], [-1.286, 5.414, -7.046], [1.266, 5.405, -7.047], [-1.279, 1.805, -7.041], [2.548, 2.681, -7.054], [2.549, 6.282, -7.045], [-0.006, 2.677, -7.042], [-2.549, 7.222, -5.753], [1.281, 8.124, -5.76], [3.831, 4.501, -5.753], [-1.281, 4.507, -5.743], [-1.276, 8.127, -5.748], [1.275, 4.504, -5.739], [1.28, 0.895, -5.741], [-0.003, 7.227, -5.725], [2.554, 3.602, -5.724], [0.008, -0.006, -5.721], [-0.005, 3.612, -5.719], [-2.554, 3.614, -5.714], [0.0, 6.315, -4.475], [-1.275, 9.026, -4.469], [2.554, 2.7, -4.476], [-3.826, 5.418, -4.47], [1.277, 5.416, -4.463], [1.279, 1.798, -4.465], [-0.0, 2.704, -4.474], [-1.276, 5.413, -4.467], [0.003, 9.927, -4.471], [-1.278, 1.802, -4.473], [-2.548, 6.314, -4.481], [2.552, 6.317, -4.474], [1.278, 8.13, -3.194], [1.278, 0.903, -3.194], [3.832, 4.517, -3.194], [-1.278, 4.517, -3.194], [-1.278, 8.13, -3.194], [1.278, 4.517, -3.194], [-2.555, 7.227, -3.194], [2.555, 3.613, -3.194], [0.0, 3.613, -3.194], [0.0, 7.227, -3.194], [-5.11, 7.227, -3.194], [-2.555, 3.613, -3.194], [-2.555, 6.323, -1.916], [2.555, 2.71, -1.916], [0.0, 2.71, -1.916], [0.0, 6.323, -1.916], [0.0, 9.936, -1.916], [2.555, 6.323, -1.916], [-1.278, 9.033, -1.916], [-1.278, 1.807, -1.916], [1.278, 5.42, -1.916], [-3.832, 5.42, -1.916], [1.278, 1.807, -1.916], [-1.278, 5.42, -1.916], [-1.278, 8.13, -0.639], [3.832, 4.517, -0.639], [1.278, 4.517, -0.639], [1.278, 8.13, -0.639], [1.278, 0.903, -0.639], [-1.278, 4.517, -0.639], [-5.11, 7.227, -0.639], [0.0, 3.613, -0.639], [-2.555, 3.613, -0.639], [-2.555, 7.227, -0.639], [2.555, 3.613, -0.639], [0.0, 7.227, -0.639], [0.0, 9.936, 0.639], [0.0, 2.71, 0.639], [2.555, 6.323, 0.639], [-2.555, 6.323, 0.639], [2.555, 2.71, 0.639], [0.0, 6.323, 0.639], [1.278, 1.807, 0.639], [1.278, 5.42, 0.639], [-1.278, 5.42, 0.639], [-1.278, 9.033, 0.639], [-1.278, 1.807, 0.639], [-3.832, 5.42, 0.639], [1.278, 0.903, 1.916], [1.278, 4.517, 1.916], [-1.278, 4.517, 1.916], [-1.278, 8.13, 1.916], [3.832, 4.517, 1.916], [1.278, 8.13, 1.916], [2.555, 3.613, 1.916], [-2.555, 3.613, 1.916], [0.0, 7.227, 1.916], [-5.11, 7.227, 1.916], [0.0, 3.613, 1.916], [-2.555, 7.227, 1.916], [2.555, 2.71, 3.194], [2.555, 6.323, 3.194], [0.0, 6.323, 3.194], [0.0, 9.936, 3.194], [0.0, 2.71, 3.194], [-2.555, 6.323, 3.194], [-1.278, 1.807, 3.194], [-1.278, 5.42, 3.194], [-3.832, 5.42, 3.194], [1.278, 1.807, 3.194], [1.278, 5.42, 3.194], [-1.278, 9.033, 3.194], [3.837, 4.513, 4.475], [2.556, 3.618, 4.458], [-1.28, 4.51, 4.476], [1.271, 8.124, 4.476], [-2.561, 3.61, 4.466], [-0.002, 7.221, 4.468], [0.004, -0.006, 4.463], [0.002, 3.615, 4.468], [1.277, 4.517, 4.478], [-1.285, 8.117, 4.472], [-2.56, 7.218, 4.466], [1.278, 0.895, 4.471], [2.554, 6.32, 5.743], [-1.27, 9.032, 5.713], [-1.281, 1.808, 5.726], [-1.279, 5.426, 5.724], [1.273, 5.425, 5.732], [-0.0, 9.933, 5.738], [1.274, 1.805, 5.714], [2.554, 2.701, 5.738], [-3.84, 5.411, 5.74], [-0.004, 6.321, 5.754], [-0.003, 2.703, 5.754], [-2.564, 6.318, 5.748], [2.545, 3.608, 7.01], [3.821, 4.487, 7.034], [-2.56, 3.61, 7.048], [-0.005, -0.006, 7.037], [1.273, 4.478, 7.048], [1.279, 8.106, 7.055], [-1.278, 4.489, 7.057], [-1.274, 8.112, 7.049], [-0.007, 3.606, 7.05], [1.277, 0.879, 7.046], [-2.547, 7.23, 7.049], [0.011, 7.223, 7.062], [-1.266, 9.216, 8.06], [-1.266, 5.596, 8.079], [1.258, 1.966, 8.067], [1.284, 5.545, 8.139], [-1.318, 1.914, 8.138], [-3.839, 5.523, 8.194], [2.547, 6.269, 8.261], [-0.008, 9.893, 8.258], [-2.542, 6.291, 8.296], [0.005, 6.247, 8.309], [2.542, 2.634, 8.323], [-0.02, 2.62, 8.348], [2.642, 4.134, 9.934], [1.318, 8.309, 10.33], [-0.019, 3.529, 10.493], [-2.546, 6.816, 10.65], [2.958, 6.096, 11.171], [-0.798, 8.535, 11.419], [0.74, 1.163, 11.482], [-0.097, 4.897, 12.476], [3.895, 3.5, 12.545], [1.136, 7.13, 12.625], [-2.45, 5.62, 12.724], [1.851, 2.148, 13.446], [3.249, 5.676, 13.67], [-0.006, 10.178, 14.663], [-0.012, 3.509, 14.603], [-2.612, 7.168, 14.682], [-0.12, 7.718, 14.674], [1.877, 4.902, 15.609], [-1.91, 4.899, 15.754], [0.038, 2.118, 16.719], [1.229, 7.15, 16.737], [3.778, 3.54, 16.727], [-2.739, 8.596, 16.738], [-0.743, 5.779, 17.691], [0.586, 9.384, 17.858], [2.531, 6.61, 18.852], [-2.634, 7.157, 18.822], [-0.065, 3.538, 18.792], [2.437, 4.15, 18.772], [-0.756, 8.573, 19.774], [0.612, 1.302, 19.942]]}, "structure_relaxed_in_r2scan": {"lattice_angstrom": [[5.11, 3.613, 0.0], [-5.11, 7.227, 0.0], [3.915, -0.773, 33.511]], "species": ["As", "As", "Pd", "Pd", "As", "As", "As", "Pd", "Pd", "As", "N", "N", "N", "N", "B", "N", "N", "B", "B", "B", "B", "B", "N", "N", "B", "B", "B", "N", "B", "B", "B", "N", "N", "N", "B", "N", "N", "N", "N", "N", "N", "B", "B", "B", "B", "B", "N", "B", "N", "B", "B", "B", "N", "B", "N", "B", "N", "N", "N", "N", "N", "N", "N", "N", "B", "B", "B", "B", "B", "B", "N", "N", "N", "N", "N", "N", "B", "B", "B", "B", "B", "B", "N", "N", "N", "N", "N", "N", "B", "B", "B", "B", "B", "B", "N", "N", "N", "N", "N", "N", "B", "B", "B", "B", "B", "B", "N", "N", "N", "N", "N", "N", "B", "B", "B", "B", "B", "B", "N", "N", "N", "N", "N", "N", "B", "B", "B", "B", "B", "B", "N", "B", "N", "N", "B", "B", "B", "B", "N", "N", "B", "N", "N", "B", "B", "B", "B", "N", "B", "N", "B", "N", "N", "N", "B", "N", "B", "B", "N", "N", "N", "N", "B", "N", "B", "B", "B", "B", "B", "B", "B", "B", "N", "N", "N", "N", "N", "N", "Pd", "As", "Pd", "Pd", "As", "As", "As", "As", "Pd", "Pd", "As", "As", "As", "As", "Pd", "Pd", "As", "As", "As", "As", "Pd", "Pd", "As", "As", "As", "As", "Pd", "Pd", "As", "As", "As"], "cartesian_positions_angstrom": [[-3.993, 5.842, -12.723], [3.942, 3.016, -12.472], [-0.071, 4.355, -12.704], [-2.415, 7.924, -12.489], [-0.438, 6.474, -11.405], [-1.997, 3.101, -11.604], [0.944, 2.243, -11.309], [1.252, 8.197, -10.66], [4.046, 4.638, -10.624], [-2.47, 6.489, -10.295], [1.287, 8.046, -8.304], [3.818, 4.454, -8.296], [1.273, 4.455, -8.289], [-1.276, 4.446, -8.277], [-2.547, 7.36, -8.307], [1.256, 0.888, -8.279], [-1.25, 8.126, -8.274], [0.014, 0.19, -8.081], [-0.016, 7.412, -8.086], [2.536, 3.776, -8.069], [-2.539, 3.77, -8.075], [-0.001, 3.788, -8.075], [-0.002, 6.308, -7.054], [-2.55, 6.316, -7.067], [-1.271, 9.041, -7.072], [-3.816, 5.451, -7.073], [1.275, 1.805, -7.069], [0.01, 9.931, -7.05], [-1.288, 5.437, -7.073], [1.27, 5.425, -7.072], [-1.279, 1.819, -7.056], [2.553, 2.692, -7.042], [2.552, 6.299, -7.046], [-0.007, 2.694, -7.043], [-2.554, 7.229, -5.765], [1.28, 8.134, -5.753], [3.83, 4.517, -5.747], [-1.278, 4.524, -5.737], [-1.278, 8.136, -5.742], [1.272, 4.522, -5.738], [1.28, 0.907, -5.741], [-0.006, 7.241, -5.735], [2.549, 3.617, -5.73], [0.009, 0.009, -5.731], [-0.005, 3.621, -5.727], [-2.553, 3.627, -5.727], [0.001, 6.326, -4.475], [-1.279, 9.03, -4.473], [2.553, 2.71, -4.471], [-3.829, 5.424, -4.474], [1.276, 5.422, -4.469], [1.279, 1.801, -4.473], [-0.001, 2.708, -4.47], [-1.28, 5.424, -4.47], [-0.0, 9.935, -4.472], [-1.277, 1.805, -4.472], [-2.554, 6.324, -4.477], [2.555, 6.324, -4.473], [1.278, 8.13, -3.194], [1.278, 0.903, -3.194], [3.832, 4.517, -3.194], [-1.278, 4.517, -3.194], [-1.278, 8.13, -3.194], [1.278, 4.517, -3.194], [-2.555, 7.227, -3.194], [2.555, 3.613, -3.194], [0.0, 3.613, -3.194], [0.0, 7.227, -3.194], [-5.11, 7.227, -3.194], [-2.555, 3.613, -3.194], [-2.555, 6.323, -1.916], [2.555, 2.71, -1.916], [0.0, 2.71, -1.916], [0.0, 6.323, -1.916], [0.0, 9.936, -1.916], [2.555, 6.323, -1.916], [-1.278, 9.033, -1.916], [-1.278, 1.807, -1.916], [1.278, 5.42, -1.916], [-3.832, 5.42, -1.916], [1.278, 1.807, -1.916], [-1.278, 5.42, -1.916], [-1.278, 8.13, -0.639], [3.832, 4.517, -0.639], [1.278, 4.517, -0.639], [1.278, 8.13, -0.639], [1.278, 0.903, -0.639], [-1.278, 4.517, -0.639], [-5.11, 7.227, -0.639], [0.0, 3.613, -0.639], [-2.555, 3.613, -0.639], [-2.555, 7.227, -0.639], [2.555, 3.613, -0.639], [0.0, 7.227, -0.639], [0.0, 9.936, 0.639], [0.0, 2.71, 0.639], [2.555, 6.323, 0.639], [-2.555, 6.323, 0.639], [2.555, 2.71, 0.639], [0.0, 6.323, 0.639], [1.278, 1.807, 0.639], [1.278, 5.42, 0.639], [-1.278, 5.42, 0.639], [-1.278, 9.033, 0.639], [-1.278, 1.807, 0.639], [-3.832, 5.42, 0.639], [1.278, 0.903, 1.916], [1.278, 4.517, 1.916], [-1.278, 4.517, 1.916], [-1.278, 8.13, 1.916], [3.832, 4.517, 1.916], [1.278, 8.13, 1.916], [2.555, 3.613, 1.916], [-2.555, 3.613, 1.916], [0.0, 7.227, 1.916], [-5.11, 7.227, 1.916], [0.0, 3.613, 1.916], [-2.555, 7.227, 1.916], [2.555, 2.71, 3.194], [2.555, 6.323, 3.194], [0.0, 6.323, 3.194], [0.0, 9.936, 3.194], [0.0, 2.71, 3.194], [-2.555, 6.323, 3.194], [-1.278, 1.807, 3.194], [-1.278, 5.42, 3.194], [-3.832, 5.42, 3.194], [1.278, 1.807, 3.194], [1.278, 5.42, 3.194], [-1.278, 9.033, 3.194], [3.831, 4.516, 4.47], [2.555, 3.613, 4.468], [-1.277, 4.515, 4.474], [1.277, 8.128, 4.47], [-2.558, 3.612, 4.471], [0.002, 7.225, 4.473], [-0.0, -0.002, 4.468], [-0.002, 3.613, 4.475], [1.276, 4.513, 4.473], [-1.278, 8.127, 4.471], [-2.556, 7.223, 4.475], [1.277, 0.904, 4.473], [2.551, 6.326, 5.736], [-1.27, 9.039, 5.728], [-1.288, 1.812, 5.736], [-1.276, 5.429, 5.735], [1.274, 5.428, 5.733], [-0.0, 9.941, 5.731], [1.276, 1.811, 5.732], [2.554, 2.709, 5.743], [-3.835, 5.42, 5.75], [0.001, 6.325, 5.746], [-0.005, 2.708, 5.756], [-2.555, 6.325, 5.751], [2.547, 3.62, 7.039], [3.821, 4.496, 7.032], [-2.563, 3.627, 7.063], [-0.007, -0.002, 7.056], [1.27, 4.485, 7.052], [1.28, 8.125, 7.042], [-1.276, 4.501, 7.06], [-1.275, 8.122, 7.05], [-0.01, 3.614, 7.071], [1.277, 0.891, 7.048], [-2.549, 7.235, 7.068], [0.015, 7.243, 7.073], [-1.259, 9.217, 8.086], [-1.259, 5.608, 8.095], [1.264, 1.955, 8.097], [1.285, 5.575, 8.119], [-1.319, 1.917, 8.148], [-3.845, 5.512, 8.245], [2.55, 6.279, 8.25], [-0.016, 9.916, 8.251], [-2.529, 6.303, 8.296], [0.014, 6.266, 8.288], [2.544, 2.65, 8.308], [-0.014, 2.622, 8.345], [2.748, 3.939, 10.085], [1.264, 8.425, 10.31], [0.003, 3.482, 10.512], [-2.53, 6.842, 10.627], [3.012, 5.949, 11.297], [-0.878, 8.673, 11.243], [0.833, 1.135, 11.511], [-0.073, 4.886, 12.477], [4.0, 3.466, 12.626], [1.132, 7.163, 12.525], [-2.407, 5.615, 12.709], [1.949, 2.11, 13.467], [3.483, 5.606, 13.72], [0.117, 10.155, 14.691], [0.11, 3.519, 14.624], [-2.49, 7.154, 14.695], [-0.007, 7.703, 14.657], [1.988, 4.94, 15.587], [-1.787, 4.92, 15.775], [0.19, 2.114, 16.729], [1.356, 7.168, 16.733], [3.895, 3.564, 16.723], [-2.603, 8.61, 16.751], [-0.608, 5.787, 17.697], [0.734, 9.405, 17.868], [2.673, 6.635, 18.847], [-2.494, 7.184, 18.838], [0.062, 3.557, 18.782], [2.566, 4.188, 18.767], [-0.662, 8.633, 19.748], [0.756, 1.353, 19.974]]}}], "notes_on_the_results": {"notes": ["the search could add or remove atoms at the chemical potentials given, as if from a reservoir, and the interface energy includes what that gained; had the two crystals been their only source, with pure elements left over, the same cells would give 4.05 J/m², or less if those elements reacted in turn"]}, "run_times": ["structure search with the learned potential PET-MAD (209 atoms): 1,620 s on 16 vCPUs (AMD EPYC).", "r²SCAN relaxation in our DFT code (209 atoms): 377 s on 16 vCPUs (AMD EPYC).", "r²SCAN single point in our DFT code (209 atoms): 704 s on 16 vCPUs (AMD EPYC)."]}